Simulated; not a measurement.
{"formula": "Mg8Au2Ga", "space_group": "C2/m", "property": "Bader charges", "method": {"name": "r²SCAN, with Bader's analysis of the density", "program": "our DFT code", "known_error": "In our tests on over 100 crystals, our DFT code's and VASP's mean charges of an element differed by 0.01 e in the median, and by about 0.3 e at most, in perchlorates, where our DFT code's match a calculation with all the electrons."}, "notes": ["Sites are numbered by element in the order of the structure's list, and are given only where an element's atoms differ by 0.05 e or more.", "A Bader charge is not an oxidation state: in a salt it's usually smaller, and in an alloy it also counts how the atoms share the space.", "Our own script averages the atoms' charges, and gives any maximum of the density on a bond between two like atoms of a non-metal or metalloid to those atoms.", "Electrons between the atoms, as in an electride, count as an atom's unless the density has a maximum there.", "The values leave out spin–orbit coupling."], "values": {"mean_charges_e": {"Mg": 1.44, "Au": -4.08, "Ga": -3.34}, "charges_of_unlike_sites_e": {"Mg1": 1.41, "Mg2": 1.48, "Mg3": 1.44, "Mg4": 1.42}, "mean_basin_volumes_Å3": {"Mg": 7.9, "Au": 52.9, "Ga": 49.6}}, "structure": {"cell": {"a": 15.653, "b": 4.57, "c": 6.683, "beta": 113.84}, "sites": [["Mg", "4i", 0.1029, 0, 0.4481], ["Mg", "4i", 0.1707, 0, 0.9383], ["Mg", "4i", 0.3088, 0, 0.722], ["Mg", "4i", 0.4772, 0, 0.2326], ["Au", "4i", 0.3232, 0, 0.3259], ["Ga", "2a", 0, 0, 0]], "relaxed_in": "r²SCAN", "starting_structure": "a calculated one from the Alexandria database"}, "ground_state": {"method": "r²SCAN", "program": "our DFT code", "energy_above_hull_meV_per_atom": 30, "magnetic_order": "none"}, "run_times": {"this_property": ["Our DFT code, r²SCAN single point with Bader charges (11 atoms, 432 k-points): 16 s on 16 vCPUs (AMD EPYC)."]}}